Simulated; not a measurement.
{"material": "amorphous Si₇₇Al₂₃ oxide", "nominal_atomic_percent": {"Al": 7.97, "O": 65.34, "Si": 26.69}, "how_its_cells_were_made": "The learned potential PET-MAD-S 1.6 cooled 6 melts of about 100 atoms (starting temperature 4100 to 4400 K) at 91 to 98 K/ps, with its pressure corrected to DFT's, to 45% of their starting temperature, and then to 300 K in a few ps. VASP, in r²SCAN+rVV10 without spin, then relaxed each glass's atoms and volume at 0 K. Springs kept the hot anions from pairing. So fast a quench leaves more disorder than a real glass has, and the composition may really crystallise or unmix.", "cell": "Number 6 of 6. One cell's values scatter about the glass's.", "atoms_in_the_cell": {"Al": 8, "O": 64, "Si": 26}, "structure": {"method": "A learned potential's quench, last relaxed in r²SCAN+rVV10 by our DFT code.", "cubic_cell_side_angstrom": 11.352, "positions_angstrom": {"Al": [[9.43, 10.97, 11.04], [7.4, 7.51, 7.22], [3.16, 6.02, 6.83], [1.96, 3.72, 6.44], [9.86, 6.97, 0.77], [3.03, 7.28, 9.71], [10.39, 3.02, 2.24], [2.67, 0.92, 7.44]], "O": [[6.92, 6.01, 7.93], [2.61, 8.91, 10.13], [3.7, 11.31, 10.6], [9.56, 7.4, 10.49], [1.31, 2.13, 7.0], [10.47, 8.82, 6.03], [5.59, 0.91, 0.76], [6.9, 7.85, 10.25], [8.59, 3.58, 9.93], [8.84, 8.14, 8.14], [10.0, 1.68, 3.17], [4.13, 10.02, 8.3], [11.06, 11.15, 10.31], [6.35, 6.21, 0.88], [7.04, 1.43, 2.84], [2.36, 8.31, 1.68], [1.91, 11.12, 8.72], [9.41, 10.24, 1.29], [10.9, 10.92, 4.53], [8.34, 0.27, 4.73], [11.26, 7.47, 1.54], [7.33, 3.02, 0.78], [5.49, 6.74, 5.02], [3.8, 2.08, 8.08], [5.09, 3.09, 2.14], [3.3, 0.31, 5.97], [11.07, 6.83, 7.58], [8.76, 4.2, 7.45], [6.16, 8.62, 7.57], [4.22, 8.94, 5.86], [1.54, 6.42, 9.63], [8.97, 5.55, 1.28], [3.73, 4.26, 6.72], [3.59, 1.67, 3.78], [3.85, 10.49, 1.78], [8.28, 7.88, 1.64], [10.28, 1.82, 5.74], [1.64, 6.22, 3.1], [4.47, 6.64, 10.39], [0.0, 4.25, 2.8], [4.29, 8.34, 3.34], [6.12, 3.53, 7.82], [5.0, 8.44, 0.78], [3.67, 7.37, 7.93], [10.84, 4.79, 9.12], [11.09, 0.11, 7.55], [7.32, 5.92, 3.32], [5.61, 0.0, 4.52], [9.45, 8.94, 3.64], [1.55, 4.14, 4.88], [10.41, 2.44, 8.34], [6.99, 4.7, 5.61], [0.7, 8.6, 3.81], [8.55, 1.07, 10.89], [11.31, 9.17, 8.55], [8.57, 9.87, 10.01], [7.95, 7.18, 5.62], [5.12, 2.21, 5.8], [2.61, 3.86, 2.53], [1.61, 5.17, 7.43], [10.02, 2.93, 0.62], [3.0, 6.76, 5.31], [3.11, 1.61, 1.23], [7.24, 10.09, 2.87]], "Si": [[4.2, 7.7, 4.8], [6.98, 6.15, 4.86], [3.58, 2.6, 2.44], [4.06, 0.38, 0.76], [4.6, 8.75, 7.4], [8.42, 8.33, 9.86], [5.69, 7.28, 11.2], [4.76, 2.99, 7.16], [1.13, 7.65, 2.54], [8.63, 2.61, 11.24], [9.62, 3.79, 8.74], [9.86, 0.82, 4.5], [7.04, 0.1, 3.75], [10.75, 9.3, 4.5], [0.55, 5.83, 8.54], [6.28, 2.12, 1.6], [7.65, 6.29, 1.81], [1.44, 4.64, 3.36], [11.04, 1.65, 7.12], [3.87, 8.87, 1.87], [4.4, 0.98, 5.0], [3.14, 10.27, 9.55], [10.42, 8.28, 7.53], [7.2, 4.61, 7.23], [8.6, 9.37, 2.34], [0.22, 10.71, 8.9]]}}, "density": {"method": "The volume that VASP's r²SCAN+rVV10 gave after the learned potential's quench.", "known_error": "It was 4% from the measured density (root mean square) in 45 oxide glasses and dense films.", "g_per_cm3": 2.24}, "thermal_conductivity": {"method": "Calculated by the harmonic theory of Allen and Feldman, in r²SCAN+rVV10 without spin, by our plane-wave PAW DFT code. That relaxed the cell's atoms again at its volume, to 0.003 eV/Å, and found its force constants by perturbation theory, at 500 eV and Γ. They were interpolated to 4×4×4 wavevectors, with the long-ranged forces of the Born charges. A mode's diffusivity sums its couplings to the others by the heat flux, and we gave that sum's delta function a Gaussian's standard deviation of 1.5 meV, which is four spacings of the lower half of the modes. The modes have Bose–Einstein statistics, and the structure is frozen at every temperature. Anharmonicity, the long free paths of sound waves, any electrons' heat and a film's interfaces are left out.", "known_error": "It usually reads low, and it failed its check on films. For about 55 bulk oxide glasses at room temperature, it gave a median 0.8 of the measured value, and 0.65 to 1.1 for eight in ten. About a quarter of those were measured as diffusivities, which we multiplied by our own heat capacities. For 19 oxide and nitride films the median was 0.8 too, but that range was 0.5 to 1.6, and it predicted the changes between one laboratory's films no better than assuming none. In–Zn and In–Ga–Zn oxides read 0.45 to 0.75, and no oxide of Hf or Zr could be checked. Other temperatures are nearly unchecked, and the cold values can be much lower still, as Si₃N₄'s was at 100 K.", "at_300_k_w_per_m_k": 0.896, "along_x_y_and_z_at_300_k_w_per_m_k": [0.933, 0.798, 0.957], "by_temperature_w_per_m_k": {"100 K": 0.453, "150 K": 0.622, "200 K": 0.741, "250 K": 0.829, "300 K": 0.896, "400 K": 0.99, "500 K": 1.05, "600 K": 1.09}}, "dielectric_response": {"method": "Perturbation theory in r²SCAN+rVV10 by our DFT code, on a shifted 2×2×2 mesh, with the ions' part from the harmonic modes at Γ. One soft mode can dominate that part in a cell.", "known_error": "These weren't themselves checked against measurements. In 356 oxide cells both constants were a median 2% above those of a method in VASP, whose static constant erred by about 25% against measured oxides. That one was 1.6 to 1.8 times too high for five of nine films with much La or Zr, and only 0.4 to 0.6 of the four highest measured constants, those of Nb₂O₅, SrTa₂O₆, LaLuO₃ and a bismuth borate.", "electronic_dielectric_constant": 2.18, "static_dielectric_constant": 4.14, "mean_born_charges_e": {"Al": 2.59, "O": -1.62, "Si": 3.18}}, "run_times": ["r²SCAN+rVV10 relaxation, perturbation theory with a field and Allen–Feldman sums in our DFT code (98 atoms): 398 s on 16 vCPUs (AMD EPYC)."]}